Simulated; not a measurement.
{"material": "5 layers of InSe, stacked as AbbA BccB CaaC AbbA CaaC", "series": ["5 layers of InSe: the stacking changes"], "method": "Plane-wave PAW DFT in VASP, with static nuclei and a dipole correction, for a free-standing stack. It's relaxed in r²SCAN+rVV10 at 380 eV and 9×9 k-points, and again in each of rev-vdW-DF2, optB86b-vdW and LDA, on that method's own lattice. The lattice is the lone layer's. HSE06-D3(BJ) gives single points on the r²SCAN+rVV10 structures, at 350 eV and 6×6 k-points. Levels are generalised Kohn–Sham ones, on the mesh and the lines of symmetry, or for HSE06 on its mesh and at the main method's edges and valleys. Spin–orbit coupling is left out unless it's named, and starts with spin were tried in r²SCAN+rVV10. Each layer's type of structure is assumed, and it may never have been made in that form. The stacking is chosen, and keeps its threefold symmetry. It needn't be the lowest. The FFT grids are set by hand, so that compared runs share them, and VASP warns wherever one is under its accurate size.", "definitions": "A stacking's letters are its planes' sites from the bottom, with capitals for the anions and a space between layers. Two layers are parallel if the sites run the same way from the first plane of each to its second. The binding energy is against the layers alone on the same lattice, per area of one interface, and a spacing is between the facing planes of atoms. The potential's step is the electrostatic potential in the vacuum above less that below, and so is positive where the dipole points up. An electron's vacuum level is that much higher below than above. The polarisation is the dipole per area, which is ε₀ times the step. The moved electrons are those that cross the middle of a gap as the layers are put together.", "known_errors": ["Against measurements, r²SCAN+rVV10's mean absolute error, as a share of their mean, is 16% for the steps of BN's and four dichalcogenides' parallel stacks of 2 to 6 layers (chiefly Wang et al., arXiv:2108.07659, and Cao et al., arXiv:2407.20303; 14 values, mostly too low; 18% in changes between like cases, with 13 of 16 the right way; mark met); 0.3% for hexagonal layers' lattice constants, against their bulk crystals' (11 values, mostly too high; 2.2% in changes between like cases, with 53 of 53 the right way; mark met); 1.6% for the distances between layers' middles, against their bulk crystals' (13 values, mostly too high; 3.4% in changes between like cases, with 67 of 67 the right way; mark met). The marks are our own, and were set beforehand.", "r²SCAN+rVV10's steps are 10% off measured ones in bilayers and 20% in thicker stacks, for BN and dichalcogenides. It puts MoS₂'s above those of WS₂, MoSe₂ and WSe₂, where the one study of all four puts it lowest.", "The LDA has no long-range dispersion. Its binding energies in an early sample of bilayers differ from r²SCAN+rVV10's by 34% (144 cases, mostly below, and 50% at worst).", "Band edges and gaps weren't checked against measurements. These methods' gaps, HSE06's included, are usually under a free layer's quasiparticle gap."], "doubts": ["Some of these results are doubtful; see the notes after them."], "layers": [{"layer": "InSe", "structure": "of GaSe's type", "r²SCAN+rVV10": {"own_lattice_constant_A": 4.005, "strain_percent": 0.0, "size_of_its_own_step_V": 0.0}}], "each_layer_against_the_one_below": ["parallel", "parallel", "parallel", "parallel"], "lattice_constant_A": {"r²SCAN+rVV10": 4.005, "rev-vdW-DF2": 4.035, "optB86b-vdW": 4.022, "LDA": 3.951}, "binding_energy_meV_per_A2": {"r²SCAN+rVV10": 14.89, "LDA": 10.2}, "spacings_from_the_bottom_A": {"r²SCAN+rVV10": [3.121, 3.111, 3.111, 3.119], "rev-vdW-DF2": [3.011, 3.007, 3.006, 3.01], "optB86b-vdW": [3.013, 3.011, 3.01, 3.012], "LDA": [2.869, 2.87, 2.87, 2.87]}, "potential's_step_mV": {"r²SCAN+rVV10": -0.8, "rev-vdW-DF2": -9.7, "optB86b-vdW": -11.8, "LDA": -19.4}, "methods_agree_on_its_sign": "too small to tell in some", "polarisation_pC_per_m": {"r²SCAN+rVV10": -0.007, "rev-vdW-DF2": -0.086, "optB86b-vdW": -0.104, "LDA": -0.172}, "rise_of_the_mean_potential_at_the_atoms_from_each_layer_to_the_next_mV": {"r²SCAN+rVV10": [13.5, 0.5, -2.6, -12.3], "rev-vdW-DF2": [14.0, -3.7, -10.8, -9.8], "rev-vdW-DF2 with spin–orbit coupling": [14.0, -3.8, -10.9, -9.6], "optB86b-vdW": [12.1, -4.9, -10.5, -8.7], "LDA": [7.7, -8.7, -16.9, -2.1]}, "electrons_moved_up_across_each_gap_1e12_per_cm2": {"r²SCAN+rVV10": [0.19, 0.28, 0.34, -0.23]}, "gap_eV": {"r²SCAN+rVV10": 1.094, "rev-vdW-DF2": 0.515, "rev-vdW-DF2 with spin–orbit coupling": 0.496, "optB86b-vdW": 0.592, "LDA": 0.584, "HSE06": 1.424}, "valence_and_conduction_edges_against_the_vacuum_above_eV": {"r²SCAN+rVV10": [-5.674, -4.58], "rev-vdW-DF2": [-5.586, -5.071], "rev-vdW-DF2 with spin–orbit coupling": [-5.558, -5.062], "optB86b-vdW": [-5.561, -4.969], "LDA": [-5.494, -4.909], "HSE06": [-5.878, -4.454]}, "their_places": {"r²SCAN+rVV10": ["0.07 of the way from Γ to K, with 10%, 25%, 31%, 24% and 10% on the layers from the bottom", "Γ, with 12%, 22%, 27%, 24% and 14% on the layers from the bottom"], "rev-vdW-DF2 with spin–orbit coupling": ["0.12 of the way from Γ to K, with 11%, 24%, 30%, 24% and 12% on the layers from the bottom", "Γ, with 16%, 20%, 23%, 23% and 18% on the layers from the bottom"], "HSE06": ["0.09 of the way from Γ to M, with 10%, 25%, 32%, 24% and 9% on the layers from the bottom", "Γ, with 12%, 22%, 28%, 25% and 14% on the layers from the bottom"]}, "r²SCAN+rVV10_structure": {"cell_A": [[3.4685, -2.0026, 0.0], [3.4685, 2.0026, 0.0], [0.0, 0.0, 54.0]], "fractional_positions": {"Se": "0.0000 0.0000 0.1371; 0.0000 0.0000 0.2361; 0.3333 0.3333 0.2939; 0.3333 0.3333 0.3929; 0.6667 0.6667 0.4505; 0.6667 0.6667 0.5495; 0.0000 0.0000 0.6071; 0.0000 0.0000 0.7061; 0.6667 0.6667 0.7638; 0.6667 0.6667 0.8629", "In": "0.3333 0.3333 0.1608; 0.3333 0.3333 0.2125; 0.6667 0.6667 0.3176; 0.6667 0.6667 0.3692; 0.0000 0.0000 0.4742; 0.0000 0.0000 0.5258; 0.3333 0.3333 0.6308; 0.3333 0.3333 0.6824; 0.0000 0.0000 0.7875; 0.0000 0.0000 0.8392"}}, "notes_on_the_results": {"doubts": ["At HSE06's coarser settings r²SCAN+rVV10's step is 0.9 mV, in place of -0.8, so HSE06's isn't given."]}, "run_times": ["r²SCAN+rVV10 relaxation in VASP, 3 runs (4 atoms): 139 to 314 s each on 8 vCPUs (AMD EPYC, Intel Xeon).", "r²SCAN+rVV10 relaxation in VASP (20 atoms): 1,649 s on 32 vCPUs (AMD EPYC).", "r²SCAN+rVV10 single point and bands in VASP (20 atoms): 2,502 s on 32 vCPUs (AMD EPYC).", "rev-vdW-DF2 relaxation in VASP, 2 runs (4 atoms): 170 to 180 s each on 8 vCPUs (AMD EPYC, Intel Xeon).", "rev-vdW-DF2 relaxation in VASP (20 atoms): 1,032 s on 16 vCPUs (AMD EPYC).", "rev-vdW-DF2 single point and bands in VASP (20 atoms): 397 s on 32 vCPUs (AMD EPYC).", "rev-vdW-DF2 single point and bands with spin–orbit coupling in VASP (20 atoms): 1,864 s on 32 vCPUs (Intel Xeon).", "optB86b-vdW relaxation in VASP, 2 runs (4 atoms): 99 to 178 s each on 8 vCPUs (AMD EPYC, Intel Xeon).", "optB86b-vdW relaxation in VASP (20 atoms): 1,183 s on 16 vCPUs (Intel Xeon).", "optB86b-vdW single point and bands in VASP (20 atoms): 462 s on 32 vCPUs (AMD EPYC).", "LDA relaxation in VASP, 2 runs (4 atoms): 37 to 49 s each on 8 vCPUs (AMD EPYC, Intel Xeon).", "LDA relaxation in VASP (20 atoms): 700 s on 16 vCPUs (AMD EPYC).", "LDA single point and bands in VASP (20 atoms): 415 s on 32 vCPUs (AMD EPYC).", "r²SCAN+rVV10 single points with spin in VASP (20 atoms): 1,724 s on 32 vCPUs (AMD EPYC).", "r²SCAN+rVV10 single points of the layers, together and alone, in VASP (20 atoms): 1,001 s on 32 vCPUs (AMD EPYC).", "HSE06-D3(BJ) single point in VASP (20 atoms): 3,454 s on 32 vCPUs (AMD EPYC)."]}